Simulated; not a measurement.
{"fragment": "CH3C(CH)NCCHN", "formula": "C5H5N2", "face": "CoAl(110)", "about": "Part of a network of reactions for the thermal atomic layer deposition of CoAl on itself. The slab was cut from the crystal at rev-vdW-DF2's lattice (a = 2.839 Å), and is 6.2 Å thick, with its lowest 50% of atoms held and Al and Co outermost. It's the face that NiAl and RhAl have lowest in rev-vdW-DF2, and its surface energy is 5% above that of CoAl's own lowest, (210), at the middle of the film's range of chemical potentials. In rev-vdW-DF2's tests of this slab with Cl, CO and an adatom, a finer k-mesh than the energies' moved an energy of adsorption by up to 0.02 eV (0.8%), a wider cell (where the site was the same) by 0.006 eV (0.3%), and more held layers by 0.04 eV (1.9%), where the percentages are of those energies' mean size. The clean slab has no moment in rev-vdW-DF2, but r²SCAN+rVV10 has a magnetic state that is 41 meV an atom lower, which isn't used.", "method": "Plane-wave PAW DFT. rev-vdW-DF2 made the structures and vibrations, from starts that learned potentials proposed, and r²SCAN+rVV10, optB88-vdW and RPBE are single points on those structures. optB88-vdW is close kin to rev-vdW-DF2, so their agreement shows little, and RPBE has no dispersion, so it binds large fragments too weakly. A star marks what is adsorbed. Each fragment is alone in its cell on a clean face, where a film that grows is crowded and rough. Energies are electronic, with no zero-point energy unless they say so. The slab is Al32Co32, with its lowest 32 atoms held, in a cell of 0.91 nm² by 25 Å, with a dipole correction. Its k-mesh is 2×2 shifted for structures and 3×3 shifted for energies, which are extrapolated from a Gaussian smearing of 0.2 eV. Each energy had a search for lower electronic states. rev-vdW-DF2's also tested for a magnet, and the other methods have spin only where it found one. Free molecules and solids were relaxed in rev-vdW-DF2 too, in cells and meshes of their own, and each method has one cutoff for them and the slab. Atoms count as bonded within 1.22 times the sum of their covalent radii plus 0.1 Å, and hollows of different stacking aren't told apart. Wavenumbers are with the slab held still, so by the reduced mass the stretch of a bond to one of its atoms is too low, by up to about half where that atom is much the lighter.", "search": "The learned potential PET-MAD relaxed 112 starts, which were made by docking it at random sites. It then tried 96 changes to the lowest. Another learned potential relaxed 144 more starts. DFT relaxed 4 of the proposed structures.", "known_errors": ["Against 9 binding energies of H, O and small molecules on Ru, Rh and Ir, derived from measurements, the mean absolute error was 0.33 eV (29% of the mean size) in rev-vdW-DF2, 0.49 (43%) in r²SCAN+rVV10, 0.33 (29%) in optB88-vdW and 0.29 (25%) in RPBE. In rev-vdW-DF2, all of them were too strong. RPBE's error is mostly that of NH₃ and two alkanes, which it binds too weakly or not at all. In rev-vdW-DF2, 7 differences between them of over 0.2 eV (0.61 on average) were 25% off, and 100% had the right sign. So rev-vdW-DF2 missed our pass mark (0.2 eV and 25%, with differences under 50% off and 85% right in sign). Trends between faces are barely tested. No measured case had a halogen, a precursor or a large ligand, or was on Mo or a compound.", "A random 75 early fragments were searched again, about three times as hard and from another seed. In rev-vdW-DF2 that found a state over 0.1 eV lower (3% of a mean formation energy) in 6 of them, by at most 0.8 eV. The larger ones among them had had about 50 to 65 starts on PET-MAD, where later ones have 112."], "first_starts_that_became_something_else_on_PET-MAD": {"cyclo[C(CH3)CHC(CHN)N]*": 3, "CH3C(CH)NCCN* + H*": 2, "cyclo[C(CH3)CHNCHCN]*": 2, "cyclo[C(CH)(CH3)NCCHN]*": 1, "others": 1}, "formation_energy_eV": {"reaction": "5 CH4(g) + 2 NH3(g) → CH3C(CH)NCCHN* + 10.5 H2(g)", "rev-vdW-DF2": 5.5, "r²SCAN+rVV10": 6.07, "optB88-vdW": 5.47, "RPBE": 7.98, "range": "2.51 eV, 40% of their mean size (0.60 eV without RPBE)", "signs": "agree"}, "in_rev-vdW-DF2": {"bonded": "C to 1 Al and 2 Co; C to 1 Co (×2); N to 1 Al; C to 1 Al and 1 Co; N to 1 Al and 2 Co", "bonds_to_the_slab_Å": {"C1–Co(s)": [1.96, 2.08], "C1–Al(s)": [2.23], "C3–Co(s)": [2.12], "N8–Al(s)": [1.9], "C9–Al(s)": [1.96], "C9–Co(s)": [2.14], "C10–Co(s)": [2.03], "N12–Al(s)": [1.88], "N12–Co(s)": [1.94, 2.02]}, "own_bonds_Å": {"C1–C3": 1.45, "C3–C4": 1.5, "C3–N8": 1.37, "N8–C9": 1.43, "C9–C10": 1.41, "C10–N12": 1.39}, "bader_charge_e": -2.79, "bader_charges_e": {"C1": -0.6, "C3": 0.37, "C4": 0.03, "N8": -1.34, "C9": -0.34, "C10": 0.33, "N12": -1.38}, "work_function_eV": {"clean": 5.0, "with_it": 4.23}, "d_band_centre_of_the_bonded_atoms_when_clean_eV": -0.72, "moment_of_the_cell_μB": 0.79, "largest_move_of_a_slab_atom_Å": 0.24, "poses_and_their_eV_above_it_on_the_structures_mesh": [["C to 1 Al and 2 Co; C to 1 Co (×2); N to 1 Al; C to 1 Al and 1 Co; N to 1 Al and 2 Co", 0.0], ["C to 1 Al and 1 Co; C to 1 Al; N to 1 Al and 1 Co; C to 2 Co; C to 1 Co; N to 2 Al and 1 Co", 0.18], ["C to 1 Al and 2 Co; H to 1 Co; C to 1 Co (×2); N to 2 Al and 1 Co", 0.24], ["C to 1 Al and 2 Co; H to 1 Co; C to 1 Al; C to 1 Co; N to 1 Al and 2 Co", 0.37]], "structure_Å": "C1 0.00 0.00 1.38; H2 -0.67 0.62 2.02; C3 0.14 -1.31 1.98; C4 -0.63 -1.80 3.17; H5 -0.83 -2.88 3.09; H6 -1.59 -1.26 3.26; H7 -0.04 -1.62 4.09; N8 1.19 -2.05 1.50; C9 1.27 -3.47 1.40; C10 2.32 -4.31 1.83; H11 3.06 -4.07 2.60; N12 2.40 -5.51 1.14; Al(s) -1.45 0.79 -0.11; Co(s) 1.05 0.68 -0.13; Co(s) -0.49 -1.44 -0.04; Al(s) 2.11 -1.53 -0.07; Al(s) 0.07 -3.95 -0.07; Co(s) 2.66 -3.98 -0.15; Al(s) 3.73 -6.33 0.10; Co(s) 1.12 -6.18 -0.15"}, "notes_on_the_results": {"doubts": ["It has a moment, but r²SCAN+rVV10 would make the whole slab a magnet. So that method ran without spin, and its energy includes rev-vdW-DF2's change with spin, of -0.01 eV."]}, "run_times": ["a search for a fragment's poses with the learned potential PET-MAD (76 atoms): 622 s on 16 vCPUs (AMD EPYC).", "relaxations with a learned potential, and not DFT (76 atoms): 21 s on one shared H100.", "rev-vdW-DF2 relaxation of a slab, 5 runs (64 to 76 atoms): 17 to 94 s each on 16 vCPUs (AMD EPYC, Intel Xeon).", "rev-vdW-DF2 single point on a slab, with a search for lower electronic states, 4 runs (64 to 76 atoms): 11 to 504 s each on 16 vCPUs (AMD EPYC).", "r²SCAN+rVV10 single point on a slab, with a search for lower electronic states, 2 runs (64 to 76 atoms): 66 to 401 s each on 16 vCPUs (AMD EPYC, Intel Xeon).", "optB88-vdW single point on a slab, with a search for lower electronic states, 2 runs (64 to 76 atoms): 23 to 466 s each on 16 vCPUs (AMD EPYC).", "RPBE single point on a slab, with a search for lower electronic states, 2 runs (64 to 76 atoms): 18 to 1,570 s each on 16 vCPUs (AMD EPYC, Intel Xeon).", "rev-vdW-DF2 force constants of an adsorbate by finite differences in the DFT code, 2 runs (76 atoms): 728 to 853 s each on 16 vCPUs (Intel Xeon)."]}